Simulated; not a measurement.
{"formula": "Cs2GeS4", "space_group": "C2/m", "property": "phonon spectrum", "method": {"name": "harmonic phonons by finite displacements in r²SCAN+rVV10", "program": "The DFT code for the forces and phonopy 4.13 for the interpolation, with our own scripts for the force constants and sums", "known_error": "In our tests of r²SCAN on insulators without moments, the highest optical frequency at Γ, without any longitudinal shift, was typically 1.3% from the measured one (91 crystals) and the entropy at 298 K 1.2% (62), with nine in ten within about 6 and 4%, but one soft polar mode was 30% too low."}, "notes": ["The force constants are from frozen waves at 6 distinct wavevectors, on a superlattice that is at least 14 Å across.", "The LO–TO splitting is from Born charges and ε∞ found by perturbation theory with r²SCAN.", "The sums over the modes are given whether or not the crystal survives to each temperature, and leave out anharmonicity and thermal expansion.", "An instability between the calculated wavevectors could be missed, as could a weak one to a uniform strain.", "The Debye temperature is that of a Debye spectrum with the same mean frequency, and can lie far from the usual one, which rests on the sound waves.", "The dispersion's lines are in the reciprocal axes of the conventional cell, and run from Γ up to the wave that doubles the primitive cell. A point with * is interpolated, which is least sure for the lowest branches, and can make a real mode imaginary. At ζ = 0 the longitudinal modes have their shift for that direction.", "Wavevectors q are in the reciprocal axes of the conventional cell.", "The remaining notes are on the crystal's structure and ground state.", "The gap in r²SCAN+rVV10 is typically 20 to 30% too narrow, by our tests."], "caution": "The crystal's structure or ground state is in some doubt; see the notes after the results.", "structure": {"cell": {"a": 14.688, "b": 7.335, "c": 9.768, "beta": 122.42}, "sites": [["Cs", "4i", 0.0841, 0, 0.3493], ["Cs", "4i", 0.336, 0, 0.2122], ["Ge", "4i", 0.3427, 0, 0.7968], ["S", "4i", 0.1858, 0, 0.765], ["S", "4i", 0.3744, 0, 0.6067], ["S", "8j", 0.0795, 0.2559, 0.0306]], "relaxed_in": "r²SCAN+rVV10", "starting_structure": "a measured one from the Crystallography Open Database"}, "values": {"has_imaginary_modes": false, "highest_frequency_cm-1": 488, "optical_frequencies_at_gamma_cm-1": [39, 47, 47, 48, 54, 54, 56, 61, 63, 64, 74, 79, 87, 90, 92, 108, 110, 112, 112, 135, 145, 164, 167, 169, 172, 186, 187, 203, 230, 310, 327, 330, 341, 397, 408, 452, 455, 474, 487], "frequencies_at_zone_boundary_cm-1": {"q = (0, 0, 1/2)": [20, 28, 32, 37, 45, 49, 50, 53, 58, 58, 63, 63, 64, 73, 75, 80, 86, 91, 110, 112, 115, 116, 136, 143, 162, 168, 172, 175, 188, 190, 204, 235, 310, 327, 330, 343, 408, 409, 455, 457, 474, 487], "q = (1, 0, 1/2)": [27, 34, 34, 43, 45, 48, 51, 52, 56, 57, 61, 67, 69, 70, 74, 84, 91, 92, 108, 108, 111, 114, 135, 142, 164, 168, 171, 172, 187, 187, 203, 229, 310, 327, 329, 341, 395, 413, 455, 469, 474, 487], "q = (1, 0, 0)": [28, 36, 37, 41, 42, 47, 48, 52, 54, 55, 59, 66, 69, 75, 75, 83, 90, 90, 110, 111, 112, 114, 136, 140, 161, 168, 171, 173, 188, 188, 204, 231, 310, 327, 329, 342, 397, 414, 458, 462, 474, 488], "q = (1/2, 1/2, 1/2)": [32, 42, 42, 47, 50, 51, 53, 53, 54, 60, 61, 67, 70, 75, 77, 84, 85, 96, 110, 111, 115, 124, 142, 144, 165, 167, 169, 173, 185, 194, 199, 227, 322, 322, 335, 342, 397, 406, 453, 459, 475, 487], "q = (1/2, 1/2, 0)": [34, 37, 40, 48, 52, 52, 52, 54, 56, 57, 57, 64, 70, 72, 80, 87, 89, 95, 111, 113, 114, 124, 141, 144, 165, 166, 169, 174, 185, 194, 199, 228, 322, 322, 335, 342, 398, 406, 454, 456, 475, 487]}, "dispersion_cm-1": {"(ζ, 0, 0)": {"ζ = 0": [0, 0, 0, 39, 47, 47, 48, 54, 54, 56, 61, 63, 64, 74, 87, 87, 90, 95, 108, 112, 112, 113, 135, 145, 164, 169, 172, 174, 186, 187, 203, 235, 310, 327, 330, 342, 407, 408, 452, 462, 475, 487], "ζ = 1/2*": [17, 22, 39, 41, 43, 45, 47, 53, 54, 55, 61, 62, 65, 74, 80, 87, 89, 91, 109, 111, 112, 115, 136, 143, 163, 169, 171, 172, 187, 188, 204, 234, 310, 327, 329, 342, 400, 413, 455, 462, 474, 487], "ζ = 1": [28, 36, 37, 41, 42, 47, 48, 52, 54, 55, 59, 66, 69, 75, 75, 83, 90, 90, 110, 111, 112, 114, 136, 140, 161, 168, 171, 173, 188, 188, 204, 231, 310, 327, 329, 342, 397, 414, 458, 462, 474, 488]}, "(0, ζ, 0)": {"ζ = 0": [0, 0, 0, 39, 47, 47, 48, 54, 54, 56, 61, 63, 64, 79, 87, 89, 90, 92, 108, 110, 112, 113, 138, 145, 164, 167, 169, 172, 186, 198, 203, 230, 310, 327, 340, 341, 397, 408, 452, 455, 475, 487], "ζ = 1/2*": [29, 32, 42, 47, 51, 51, 53, 53, 56, 57, 60, 61, 69, 77, 81, 85, 90, 96, 110, 111, 114, 124, 142, 145, 162, 166, 171, 174, 184, 195, 199, 228, 322, 322, 335, 343, 395, 407, 454, 455, 475, 487], "ζ = 1": [28, 36, 37, 41, 42, 47, 48, 52, 54, 55, 59, 66, 69, 75, 75, 83, 90, 90, 110, 111, 112, 114, 136, 140, 161, 168, 171, 173, 188, 188, 204, 231, 310, 327, 329, 342, 397, 414, 458, 462, 474, 488]}, "(0, 0, ζ)": {"ζ = 0": [0, 0, 0, 39, 47, 47, 48, 54, 55, 56, 61, 63, 64, 74, 79, 87, 90, 101, 108, 110, 112, 113, 135, 145, 164, 169, 172, 181, 186, 187, 203, 234, 310, 327, 330, 343, 408, 410, 452, 459, 475, 487], "ζ = 1/4*": [12, 17, 31, 37, 45, 45, 50, 53, 55, 58, 60, 63, 64, 74, 78, 86, 86, 95, 109, 112, 112, 115, 136, 144, 163, 168, 172, 177, 188, 189, 203, 235, 310, 327, 330, 343, 408, 410, 453, 459, 475, 487], "ζ = 1/2": [20, 28, 32, 37, 45, 49, 50, 53, 58, 58, 63, 63, 64, 73, 75, 80, 86, 91, 110, 112, 115, 116, 136, 143, 162, 168, 172, 175, 188, 190, 204, 235, 310, 327, 330, 343, 408, 409, 455, 457, 474, 487]}}, "density_of_states": {"bin_width_cm-1": 25, "percent_of_modes": [1, 13, 19, 10, 10, 5, 9, 6, 2, 2, 0, 0, 4, 5, 0, 2, 3, 0, 7, 2]}, "mean_frequency_cm-1": 173, "mean_frequency_by_element_cm-1": {"Cs": 56, "Ge": 208, "S": 223}, "debye_temperature_of_the_mean_frequency_K": 333, "widest_gap_cm-1": 74, "branch_groups": [{"branches": 22, "range_cm-1": [0, 125], "kinetic_energy_percent": {"Cs": 54, "S": 35, "Ge": 11}}, {"branches": 2, "range_cm-1": [135, 145], "kinetic_energy_percent": {"S": 87}}, {"branches": 7, "range_cm-1": [161, 204], "kinetic_energy_percent": {"S": 86, "Ge": 13}}, {"branches": 1, "range_cm-1": [226, 236], "kinetic_energy_percent": {"S": 66, "Ge": 34}}, {"branches": 4, "range_cm-1": [310, 343], "kinetic_energy_percent": {"S": 79, "Ge": 21}}, {"branches": 2, "range_cm-1": [395, 414], "kinetic_energy_percent": {"S": 83, "Ge": 17}}, {"branches": 3, "range_cm-1": [452, 476], "kinetic_energy_percent": {"S": 74, "Ge": 26}}, {"branches": 1, "range_cm-1": [487, 488], "kinetic_energy_percent": {"S": 97}}], "zero_point_energy_meV_per_atom": 32.3, "vibrational_free_energy_meV_per_atom": {"50 K": 31, "100 K": 24, "200 K": 0, "298 K": -35, "600 K": -185, "1000 K": -442}, "vibrational_entropy_J_per_K_mol_atoms": {"50 K": 7.5, "100 K": 16.8, "200 K": 29.8, "298 K": 38.7, "600 K": 55.3, "1000 K": 67.8}, "isochoric_heat_capacity_J_per_K_mol_atoms": {"50 K": 10.5, "100 K": 16.2, "200 K": 21.1, "298 K": 22.9, "600 K": 24.4, "1000 K": 24.7}, "isochoric_specific_heat_at_298_K_J_per_g_K": 0.343, "mean_on_site_force_constant_N_per_m": {"Cs": 28, "Ge": 274, "S": 130}, "rms_displacement_along_one_axis_at_298_K_Å": {"Cs": 0.158, "Ge": 0.128, "S": 0.147}, "rms_displacement_along_one_axis_at_0_K_Å": {"Cs": 0.05, "Ge": 0.046, "S": 0.061}, "rms_displacement_by_axis_at_298_K_Å": {"Cs": {"a": 0.156, "b": 0.167, "c": 0.15}, "Ge": {"a": 0.122, "b": 0.138, "c": 0.125}, "S": {"a": 0.137, "b": 0.157, "c": 0.142}}}, "ground_state": {"method": "r²SCAN+rVV10", "program": "dft", "energy_above_hull_meV_per_atom": 0, "magnetic_order": "none"}, "notes_on_the_results": {"notes": ["The optical frequencies at Γ are without the shift of the longitudinal modes, which takes none above the highest.", "The zone's boundary is listed only where a wave doubles the cell. The softest mode there has 57% of its kinetic energy on Cs, 27% on S and 16% on Ge, and moves the atoms mostly along b.", "The remaining notes are on the crystal's structure and ground state.", "Learned potentials relaxed some other structures of this formula and put them higher, and DFT didn't calculate them, so one may still be lower."]}, "run_times": {"this_property": ["r²SCAN+rVV10 single point (14 atoms, 48 k-points): 17 s on 4 vCPUs (AMD EPYC).", "r²SCAN+rVV10 single point, 107 runs: from 8 s (14 atoms, 48 k-points) to 24 s (28 atoms, 24 k-points) on 16 vCPUs (AMD EPYC), summing to 31 min.", "r²SCAN DFPT permittivity and Born charges with their ground state (14 atoms, 36 k-points, further k-points of its own for the field's response): 20 s on 16 vCPUs (AMD EPYC).", "phonopy, phonon spectrum and thermal properties from given force constants (14 atoms): 6 s on 4 vCPUs (AMD EPYC).", "phonopy, phonon density of states from given force constants (14 atoms): 4 s on 4 vCPUs (AMD EPYC).", "phonopy, phonon dispersion from given force constants (14 atoms): 2 s on 4 vCPUs (AMD EPYC).", "Together these used 8.4 vCPU-hours."]}}